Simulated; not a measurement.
{"formula": "RbNa2PtF8", "space_group": "P2/m", "property": "refractive index and optical absorption", "method": {"name": "r²SCAN by independent particles, moved to HSE06's gap, without excitons, local fields, phonons or spin–orbit coupling", "program": "dft", "known_error": "In our test on PbTe, whose gap spin–orbit coupling nearly closes, this method falsely made it a solar cell of 28% efficiency."}, "notes": ["Spin–orbit coupling, which is left out, may change the gap and this spectrum.", "The onsets share the error of HSE06's gap. We have no test on such magnets, and in our tests on 44 magnetic insulators of 3d metals HSE06 missed the measured gap by 0.7 eV on average.", "The remaining notes are on the crystal's structure and ground state.", "The ground state's two gaps alone don't show whether spin–orbit coupling has inverted the bands.", "Where the moments lie on non-metals, the gap in r²SCAN can be far narrower than a hybrid functional's.", "With spin–orbit coupling a gap in r²SCAN is usually too narrow, unless the bands are inverted, so it needn't be nearer the real one than the gap without.", "r²SCAN can choose the wrong magnetic order, or give one to a crystal that really has none."], "caution": "Some of these results are doubtful; see the notes after them.", "values": {"refractive_index_at_long_wavelengths": 1.5, "electronic_permittivity": 2.25, "refractive_index_at_589_nm": 1.53, "refractive_index_at_589_nm_by_polarisation": {"at 5° from c": 1.47, "along b": 1.5, "nearly perpendicular to the bc plane": 1.6}, "birefringence_at_long_wavelengths": 0.115, "birefringence_at_589_nm": 0.133, "abbe_number": null, "onset_of_direct_absorption_at_1_per_μm_eV": 2.55, "onset_above_band_gap_eV": 0.06, "onset_of_direct_absorption_at_10_per_μm_eV": 4.86, "direct_absorption_at_589_nm_per_μm": 0, "efficiency_of_an_ideal_solar_cell_0.5_μm_thick_by_direct_absorption_percent": 5.1}, "structure": {"cell": {"a": 4.979, "b": 7.709, "c": 4.962, "beta": 91.18}, "sites": [["Rb", "1a", 0, 0, 0], ["Na", "2l", 0.5, 0.2814, 0.5], ["Pt", "1b", 0, 0.5, 0], ["F", "2m", 0.3048, 0, 0.4826], ["F", "2n", 0.2438, 0.5, 0.3116], ["F", "4o", 0.216, 0.3164, 0.8452]], "relaxed_in": "r²SCAN", "starting_structure": "a calculated one from the Alexandria database"}, "ground_state": {"method": "r²SCAN", "program": "dft", "energy_above_hull_meV_per_atom": 40, "magnetic_order": "antiferromagnetic"}, "notes_on_the_results": {"notes": ["Spin–orbit coupling takes much of r²SCAN's gap, so this spectrum, which lacks it, may be far from the real one.", "Every transition is moved up by 1.97 eV, which makes the least direct gap 2.54 eV, as in HSE06. The band gap in HSE06 is 2.49 eV, and without phonons nothing is absorbed between the two.", "The transition across r²SCAN's least direct gap is forbidden or nearly so: its Kane energy 2|p|²/m is under 0.01 eV. No transition at that point up to 3.0 eV higher has a mean Kane energy of 1 eV.", "Some polarisation reaches 1 per μm at 2.54 eV, and at 2.65 eV all of them do, a spread of 0.12 eV. The first polarisation lies along b and the last at 23° from a, 90° apart.", "Up to 10 eV, the mean ε₂, smoothed by 0.1 eV, has peaks of 0.78 at 4.9 eV, 2.7 at 5.8 eV, 2.6 at 8.3 eV and 7.2 at 9.4 eV.", "The mean index rises by 0.0786 from 656 to 486 nm, for an Abbe number of 6.7, which doesn't count, since the crystal absorbs at or near those wavelengths.", "Sunlight (AM1.5G) offers 6.3 mA/cm² above the band gap of 2.49 eV, of which a film 500 nm thick on a mirror, with no reflection at its front, absorbs 2.6. With only the radiative loss of a perfect absorber with that gap, a film's efficiency would be 5.1%. That is as uncertain as the absorption near the edge.", "The shift exceeds the gap that it corrects, so the strength of the absorption near the edge is uncertain. Where that absorption is strong, the index is uncertain too, even at long wavelengths. In a magnet one shift for all transitions is crude, and those within an ion's own shell, which colour many such crystals, are missing. If p, d or f levels of Pt form a band edge, spin–orbit coupling mixes them, which can brighten a weak or forbidden transition, though not one that parity forbids, and can shrink the spread between polarisations."]}, "run_times": {"this_property": ["HSE06 single point with band energies (24 atoms, 3×3×3 k-mesh, bands at 8 k-points, spin-polarised): 98 s on 16 vCPUs (Intel Xeon).", "r²SCAN single point with independent-particle optics (24 atoms, 120 k-points, 60-point k-mesh for the optics, 190 bands, k·p interpolation between the k-points, spin-polarised): 1.9 min on 16 vCPUs (Intel Xeon).", "r²SCAN single point with independent-particle optics (24 atoms, 120 k-points, 1 k-point for the optics, 42 empty bands, spin-polarised): 42 s on 16 vCPUs (Intel Xeon).", "Together these used 69 vCPU-minutes."]}}